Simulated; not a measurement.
{"formula": "CuScS2", "space_group": "Pnma", "property": "relaxed structure and formation energy", "method": {"name": "r²SCAN", "program": "dft", "known_error": "On compounds other than oxides and halides in our tests, it missed measured formation enthalpies by 0.06 eV per atom and volumes by 1.6% on average. Its competing phases and elements may have used any of our builds. Put on one zero, their energies agreed within 0.13 meV per atom in nine of ten, but about one magnetic run in fifty ended in another state."}, "notes": ["A learned potential took the relaxation's first steps, and DFT finished it. No distortion of lower symmetry was looked for, except any that an order of spins or orbitals brings, so the crystal may be unstable against one.", "The hull is built from a list of measured and predicted phases of these elements, in the same method. Most of those were relaxed by a learned potential and then loosely by DFT, which in a few left the potential's cell as it was.", "In our tests the cohesive energies of 22 transition metals missed by 0.4 eV per atom on average, and a compound carries its elements' errors in proportion.", "A label such as S1 counts that element's sites, in the structure's order.", "The formation energy is relative to fcc Cu, hcp Sc (ferromagnetic in r²SCAN, unlike the real metal; the moments lower that metal by about 40 meV per Sc atom) and orthorhombic S₈.", "r²SCAN puts Cu's and Ag's filled d levels too high, so such a compound's gap is typically 0.6 to 1.1 eV too narrow, and can close."], "values": {"formation_energy_eV_per_atom": -1.481, "energy_above_hull_meV_per_atom": 12, "cohesive_energy_eV_per_atom": 4.94, "band_gap_eV": 1.4, "gap_is_direct": false, "least_direct_gap_eV": 1.62, "density_g_per_cm3": 3.94, "volume_Å3_per_atom": 18.17, "magnetic_order": "none", "dimensions_of_bonding": 3, "is_polar": false, "nearest_neighbours_Å": {"Cu–S": 2.26, "Sc–S": 2.52}, "neighbours": {"Cu": "4 S (1 at 2.26, 1 at 2.32 and 2 at 2.39 Å), 2 Cu at 2.68 Å and 2 Sc at 3.14 Å [CuS₄ tetrahedron, angles 104 to 117°]", "Sc": "6 S at 2.52 to 2.66 Å and 2 Cu at 3.14 Å [ScS₆ octahedron, angles 85 to 96°]", "S1": "3 Cu (1 at 2.32 and 2 at 2.39 Å) and 3 Sc (1 at 2.62 and 2 at 2.66 Å)", "S2": "1 Cu at 2.26 Å and 3 Sc (2 at 2.52 and 1 at 2.60 Å)"}, "shortest_distances_of_other_pairs_Å": {"Sc–Sc": 3.76}, "lowest_mixture_of_other_formulas": [{"formula": "Cu3ScS3", "space_group": "R-3", "share_of_atoms": 0.583, "formation_energy_eV_per_atom": -0.939, "structure_is_from": "the Materials Project"}, {"formula": "Sc2S3", "space_group": "Fddd", "share_of_atoms": 0.417, "formation_energy_eV_per_atom": -2.197, "structure_is_from": "the Materials Project"}], "energy_above_that_mixture_meV_per_atom": -18}, "measured": ["Measured on ScCuS2 (P3m1): band gap 1.8 eV (optical absorption).", "Measured on ScCuS2 (P3m1): band gap 2.05 eV (powder, diffuse reflection spectroscopy).", "Measured on ScCuS2 (P3m1): smallest direct gap 2.3 eV (optical absorption).", "Measured on ScCuS2 (P3m1): volume 18.40 Å³/atom (diffraction)."], "structure": {"cell": {"a": 12.73, "b": 3.758, "c": 6.075}, "sites": [["Cu", "4c", 0.0506, 0.25, 0.1165], ["Sc", "4c", 0.3668, 0.25, -0.0073], ["S", "4c", 0.0413, 0.25, 0.7354], ["S", "4c", 0.212, 0.25, 0.271]], "relaxed_in": "r²SCAN", "before_relaxation": {"source": "a guess, made by putting other elements into another crystal's structure, and relaxing or resizing it with learned potentials", "space_group": "Pnma", "cell": {"a": 12.771, "b": 3.778, "c": 6.067}, "sites": [["Cu", "4c", 0.0524, 0.25, 0.117], ["Sc", "4c", 0.3657, 0.25, 0.0012], ["S", "4c", 0.0391, 0.25, 0.7361], ["S", "4c", 0.2125, 0.25, 0.2791]]}}, "notes_on_the_results": {"notes": ["Through its 4 S, Cu shares edges with 2 Cu and 3 Sc, and corners with 2 Cu (Cu–S–Cu 104°) and 6 Sc. Through its 6 S, Sc shares edges with 3 Cu and 4 Sc, and corners with 6 Cu and 4 Sc (Sc–S–Sc 131°).", "The crystal lies 12 meV per atom above another structure of this formula, a measured one (COD 1527295) in space group P3m1. That structure has a formation energy of −1.493 eV per atom and 18.1 Å³ per atom, and is listed with 4 atoms in its primitive cell. On its own mesh of k-points, that structure's gap is 1.1 eV in r²SCAN.", "The relaxed crystal is itself among the listed phases, one built by analogy.", "No moments survive from a start with parallel spins.", "The band gap is indirect, from Γ to a point near k = (0, 0, 0.4). The least direct gap lies at Γ. Here k is in the reciprocal axes of the conventional cell."]}, "run_times": {"relaxation_and_ground_state": ["The learned potential PET-MAD, first guess at the structure, which DFT may not use (16 atoms): 12 s on 4 vCPUs (AMD EPYC).", "r²SCAN single point, 2 runs (16 atoms): 15 s (30 k-points, spin-polarised) and 15 s (120 k-points) on 4 vCPUs (AMD EPYC).", "r²SCAN relaxation (16 atoms, 30 k-points, 5 steps): 17 s on 4 vCPUs (AMD EPYC).", "r²SCAN single point with band energies (16 atoms, 30 k-points, bands at 79 k-points): 10 s on 16 vCPUs (AMD EPYC).", "r²SCAN single point with band energies (16 atoms, 30 k-points, bands at 22 k-points): 15 s on 4 vCPUs (AMD EPYC).", "Together these used 7.6 vCPU-minutes."]}}